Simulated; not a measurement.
{"formula": "MgBe2Te3", "space_group": "Cc", "property": "refractive index and optical absorption", "method": {"name": "r²SCAN+rVV10 by independent particles, moved to HSE06's gap, without excitons, local fields, phonons or spin–orbit coupling", "program": "dft", "known_error": "In our tests on 54 crystals with direct gaps over 1.2 eV, it missed the refractive index measured below the gap by 3% on average, while Abbe numbers were about a quarter too high, and absorption near the edge was often only half the measured."}, "notes": ["If p, d or f levels of Te form a band edge, spin–orbit coupling mixes them, which can brighten a weak or forbidden transition, though not one that parity forbids, and can shrink the spread between polarisations.", "The onsets share the error of HSE06's gap. In our tests on 150 semiconductors to which it gave 1 to 4 eV, HSE06 missed the measured gap by 0.3 eV on average, and was up to about 1 eV too narrow in ionic ones.", "Coordinates of k are in the reciprocal axes of the conventional cell.", "The remaining notes are on the crystal's structure and ground state.", "The gap in r²SCAN+rVV10 is typically 20 to 30% too narrow, by our tests.", "With spin–orbit coupling a gap in r²SCAN+rVV10 is usually too narrow, so it needn't be nearer the real one than the gap without."], "caution": "Some of these results are doubtful; see the notes after them.", "structure": {"cell": {"a": 7.219, "b": 12.614, "c": 7.152, "beta": 108.58}, "sites": [["Mg", "4a", 0, 0.0862, 0], ["Be", "4a", 0.0011, 0.4165, 0.9937], ["Be", "4a", 0.497, 0.2427, 0.9929], ["Te", "4a", 0.3554, 0.3986, 0.0976], ["Te", "4a", 0.3602, 0.233, 0.6262], ["Te", "4a", 0.4034, 0.08, 0.1295]], "relaxed_in": "r²SCAN+rVV10", "starting_structure": "a calculated one from the Alexandria database"}, "values": {"refractive_index_at_long_wavelengths": 2.5, "electronic_permittivity": 6.27, "refractive_index_at_589_nm": 2.65, "refractive_index_at_589_nm_by_polarisation": {"at 12° from c": 2.64, "along b": 2.65, "at 31° from a": 2.66}, "birefringence_at_long_wavelengths": 0.013, "birefringence_at_589_nm": 0.016, "abbe_number": 14, "onset_of_direct_absorption_at_1_per_μm_eV": 3.79, "onset_above_band_gap_eV": 1.03, "onset_of_direct_absorption_at_10_per_μm_eV": 4.31, "direct_absorption_at_589_nm_per_μm": 0, "efficiency_of_an_ideal_solar_cell_0.5_μm_thick_by_direct_absorption_percent": 0.5}, "ground_state": {"method": "r²SCAN+rVV10", "program": "dft", "energy_above_hull_meV_per_atom": 45, "magnetic_order": "none"}, "notes_on_the_results": {"notes": ["Every transition is moved up by 0.40 eV, which makes the least direct gap 3.10 eV, as in HSE06. The band gap in HSE06 is 2.76 eV, and without phonons nothing is absorbed between the two.", "The transition across r²SCAN+rVV10's least direct gap, at the zone-boundary point k = (0, 1, 0), is forbidden or nearly so: its Kane energy 2|p|²/m is under 0.01 eV. The first transition at that point whose mean Kane energy is 1 eV or more lies 1.48 eV higher.", "Direct absorption that is under 1 per μm, but can still matter in a thick piece, begins at the least direct gap of 3.10 eV.", "Some polarisation reaches 1 per μm at 3.71 eV, and at 3.91 eV all of them do, a spread of 0.21 eV. The first polarisation lies at 34° from a and the last along b, 90° apart.", "Up to 10 eV, the mean ε₂, smoothed, has a peak of 22 at 5.6 eV.", "Sunlight (AM1.5G) offers 3.5 mA/cm² above the band gap of 2.76 eV, of which a film 500 nm thick on a mirror, with no reflection at its front, absorbs 0.2 by direct transitions. With only the radiative loss of a perfect absorber with that gap, a film's efficiency would be 0.5%. With so indirect a gap a real film also absorbs with a phonon's help, as silicon does, and could be far more efficient.", "Spin–orbit coupling, which is left out, narrows the least direct gap by 0.05 eV, and may move the onsets by as much."]}, "run_times": {"this_property": ["HSE06 single point with band energies (12 atoms, 36 k-points, bands at 1 k-point): 27 s on 16 vCPUs (AMD EPYC).", "r²SCAN+rVV10 single point with independent-particle optics, 2 runs (12 atoms, 4×4×4 k-mesh): 48 s (1 k-point for the optics, 25 empty bands) and 16 min (57 empty bands) on 4 vCPUs (AMD EPYC).", "Together these used 73 vCPU-minutes."]}}